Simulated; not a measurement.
{"formula": "Y2Se2S", "space_group": "Immm", "property": "refractive index and optical absorption", "method": {"name": "r²SCAN+rVV10 by independent particles, moved to HSE06's gap, without excitons, local fields, phonons or spin–orbit coupling", "program": "dft", "known_error": "In our tests on 54 crystals with direct gaps over 1.2 eV, it missed the refractive index measured below the gap by 3% on average, while Abbe numbers were about a quarter too high, and absorption near the edge was often only half the measured."}, "notes": ["The onsets share the error of HSE06's gap. In our tests on 150 semiconductors to which it gave 1 to 4 eV, HSE06 missed the measured gap by 0.3 eV on average, and was up to about 1 eV too narrow in ionic ones.", "Coordinates of k are in the reciprocal axes of the conventional cell.", "The remaining notes are on the crystal's structure and ground state.", "The gap in r²SCAN+rVV10 is typically 20 to 30% too narrow, by our tests."], "caution": "Some of these results are doubtful; see the notes after them.", "structure": {"cell": {"a": 3.971, "b": 5.656, "c": 12.222}, "sites": [["Y", "4i", 0, 0, 0.1567], ["Se", "4j", 0.5, 0, 0.3223], ["S", "2b", 0, 0.5, 0.5]], "relaxed_in": "r²SCAN+rVV10", "starting_structure": "a calculated one, made by putting other elements into a structure from the Materials Project or the Crystallography Open Database and relaxing it with the learned potential PET-OMat"}, "values": {"refractive_index_at_long_wavelengths": 2.49, "electronic_permittivity": 6.19, "refractive_index_at_589_nm": 2.71, "refractive_index_at_589_nm_by_polarisation": {"along a": 2.77, "along b": 2.72, "along c": 2.65}, "birefringence_at_long_wavelengths": 0.07, "birefringence_at_589_nm": 0.119, "abbe_number": null, "onset_of_direct_absorption_at_1_per_μm_eV": 2.52, "onset_above_band_gap_eV": 0.67, "onset_of_direct_absorption_at_10_per_μm_eV": 2.95, "direct_absorption_at_589_nm_per_μm": 0, "efficiency_of_an_ideal_solar_cell_0.5_μm_thick_by_direct_absorption_percent": 9.0}, "ground_state": {"method": "r²SCAN+rVV10", "program": "dft", "energy_above_hull_meV_per_atom": 37, "magnetic_order": "none"}, "notes_on_the_results": {"notes": ["Every transition is moved up by 0.47 eV, which makes the least direct gap 2.33 eV, as in HSE06. The band gap in HSE06 is 1.85 eV, and without phonons nothing is absorbed between the two.", "The transition across r²SCAN+rVV10's least direct gap, at the zone-boundary point k = (0, 0, 1), is forbidden or nearly so: its Kane energy 2|p|²/m is under 0.01 eV. The first transition at that point whose mean Kane energy is 1 eV or more lies 0.53 eV higher.", "Some polarisation reaches 1 per μm at 2.41 eV, and at 3.32 eV all of them do, a spread of 0.91 eV. By axis, it is first reached at 2.41 eV along a, 3.32 eV along b and 2.75 eV along c.", "Up to 9 eV, the mean ε₂, smoothed by 0.1 eV, has 5 peaks, of which the lowest in energy and the most prominent are 2.8 at 3.1 eV, 7.2 at 4.5 eV, 8.7 at 5.2 eV and 6.9 at 6.8 eV.", "The mean index rises by 0.2683 from 656 to 486 nm, for an Abbe number of 6.4, which doesn't count, since the crystal absorbs at or near those wavelengths.", "Sunlight (AM1.5G) offers 18.2 mA/cm² above the band gap of 1.85 eV, of which a film 500 nm thick on a mirror, with no reflection at its front, absorbs 6.4 by direct transitions. With only the radiative loss of a perfect absorber with that gap, a film's efficiency would be 9.0%. With so indirect a gap a real film also absorbs with a phonon's help, as silicon does, and could be far more efficient.", "Spin–orbit coupling, which is left out, narrows the band gap by 0.07 eV, and may move the onsets by as much.", "The remaining notes are on the crystal's structure and ground state.", "The crystal lies 37 meV per atom above another structure of this formula, one built by analogy with a form of Sm₂Se₂S, in space group Cmcm."]}, "run_times": {"this_property": ["HSE06 single point with band energies (5 atoms, 135 k-points, bands at 4 k-points): 15 s on 16 vCPUs (AMD EPYC).", "r²SCAN+rVV10 single point with independent-particle optics (5 atoms, 135 k-points, 66 bands, k·p interpolation between the k-points): 32 s on 4 vCPUs (AMD EPYC).", "r²SCAN+rVV10 single point with independent-particle optics (5 atoms, 135 k-points, 1 k-point for the optics, 20 empty bands): 15 s on 4 vCPUs (AMD EPYC).", "Together these used 7.1 vCPU-minutes."]}}